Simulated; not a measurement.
{"formula": "Rb5CuSb2", "space_group": "R-3m", "property": "spin–orbit splittings at the band edges", "method": {"name": "r²SCAN with spin–orbit coupling", "program": "dft", "known_error": "In our tests on 11 semiconductors with no atom heavier than tellurium, r²SCAN's split-off energies were typically 5% under the measured ones (in Carrier and Wei, arXiv:cond-mat/0403409), while its gaps are usually too narrow, and its spin splittings have had only one test against measurement (Sakano et al., arXiv:1205.3005)."}, "notes": ["The bands, and so the gap, were made self-consistent with spin–orbit coupling, with no atom moved.", "The crystal has an inversion, which with time reversal keeps every level twofold, so no band's spins are split.", "Coordinates of k are in the reciprocal axes of the conventional cell.", "The remaining notes are on the crystal's structure and ground state.", "Without spin–orbit coupling, a narrow gap in r²SCAN+rVV10 of a compound of Sb, Te, Hg or Tl can be too wide as well as too narrow."], "values": {"r²SCAN_gap_without_the_coupling_eV": 1.22, "r²SCAN_gap_with_the_coupling_eV": 1.17, "valence_top_at": "zone-boundary point k = (0, 0, 1.5)", "conduction_bottom_at": "Γ", "valence_spin_splitting_meV": 0, "valence_spin_splitting_coefficient_α_eV_Å": 0, "conduction_spin_splitting_meV": 0, "conduction_spin_splitting_coefficient_α_eV_Å": 0}, "structure": {"cell": {"a": 6.135, "c": 28.581}, "sites": [["Rb", "3a", 0, 0, 0], ["Rb", "6c", 0, 0, 0.1398], ["Rb", "6c", 0, 0, 0.2838], ["Cu", "3b", 0, 0, 0.5], ["Sb", "6c", 0, 0, 0.4134]], "relaxed_in": "r²SCAN+rVV10", "starting_structure": "a calculated one from the Open Quantum Materials Database"}, "ground_state": {"method": "r²SCAN+rVV10", "program": "dft", "energy_above_hull_meV_per_atom": 1, "magnetic_order": "none"}, "notes_on_the_results": {"notes": ["Without the coupling, neither edge is a threefold level that lies clear of the other bands, so no split-off energy is given."]}, "run_times": {"this_property": ["r²SCAN single point, 2 runs (8 atoms): 4 s (32 k-points) and 6 s (196 k-points) on 4 vCPUs (AMD EPYC).", "r²SCAN single point with band energies, 2 runs (8 atoms, 32 k-points): 5 s (bands at 19 k-points) and 8 s (bands at 40 k-points) on 4 vCPUs (AMD EPYC).", "r²SCAN+SOC single point with band energies (8 atoms, 32 k-points, with a search for the band edges over many further k-points): 12 s on 16 vCPUs (Intel Xeon).", "Together these used 4.7 vCPU-minutes."]}}